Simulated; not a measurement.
{"formula": "CaSe", "space_group": "Fm-3m", "property": "the optical frequencies, with the atoms that move in each", "method": {"name": "lattice dynamics at Γ, starting from the crystal as relaxed in PBE", "program": "our DFT code", "run_in": "PBE", "as_run": ["Our DFT code calculated the vibrations at Γ by perturbation theory in PBE, for the relaxed crystal."], "in_general": "The harmonic frequencies at the zone centre of the primitive cell are calculated in the ground state's own method and magnetic order, for a metal or an insulator. They leave out the longitudinal shift, anharmonicity and the rest of the zone, so they can't show that a crystal is stable. Against 15 or more crystals' measurements, r²SCAN's and HSE06's highest frequency was typically 2 or 3% off, more if soft. Our DFT code gives the force constants, or VASP the forces on displaced atoms, from which our own scripts take them. The scripts impose the crystal's symmetry and the acoustic sum rule, and find the modes."}, "notes": ["Our DFT code calculated the vibrations at Γ by perturbation theory in PBE, for the relaxed crystal."], "values": {"lowest_optical_vibration_at_Γ_in_cm⁻¹": 169, "highest_vibration_at_Γ_without_the_longitudinal_shift_in_cm⁻¹": 169}, "structure": {"cell": {"a": 5.959}, "sites": [["Ca", "4a", 0, 0, 0], ["Se", "4b", 0.5, 0.5, 0.5]], "relaxed_in": "PBE", "starting_structure": "a measured one from the Crystallography Open Database"}, "notes_on_the_results": {"notes": ["Optical vibrations at Γ in cm⁻¹: 169 (×3). Its kinetic energy is 66% Ca and 34% Se. In a polar crystal these are the transverse frequencies.", "Each element's frequency in cm⁻¹, if one of its atoms moved in every primitive cell, all in step, with the other atoms held, as a root mean square over sites and directions: Ca 138 and Se 98. The root mean square of all the frequencies at Γ, with the three acoustic ones as zero, is 120 cm⁻¹."]}, "run_times": {"this_calculation": ["Our DFT code, PBE DFPT Γ-point phonons with their ground state (2 atoms, 7×7×7 k-mesh): 2 s on 4 vCPUs (Intel Xeon)."]}}